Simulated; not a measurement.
{"formula": "Ba2MgZn5", "space_group": "P1", "property": "optical response and colour of a metal", "method": {"name": "r²SCAN", "program": "dft", "known_error": "In our tests on 21 metals, its reflectance near 633 nm missed the measured one by 4 percentage points in the median, but by 19 to 28 in copper, TiN and AuAl₂, and in an earlier test by 38 in VN."}, "notes": ["The spectrum is that of independent particles, without local fields or spin–orbit coupling. The free electrons' damping isn't calculated, but taken as 0.1 eV. The transitions between bands are smeared by 0.1 eV, and their lifetimes, which would smooth peaks and dips, are left out.", "A reflectance is a flat surface's at normal incidence, and the colour is that of its mirror reflection in daylight. They and ε are means over polarisations. The film is free-standing and has that mean ε, and the sunlight is AM1.5G. The sphere is far smaller than the wavelength, and a value for a range is a mean over photon energy. The dip is the lowest clear local minimum from 390 to 750 nm, and its place is only rough.", "The lowest plasmon is taken as the first energy at which ε₁ rises through zero with an ε₂ under 2, or under 5 if that zero is sharp. The strongest peak of energy loss can lie far higher. Over 8 eV ε₁ often grazes zero, so the plasmon can be many eV wide, and another zero could have counted. Its energy hasn't been tested against measurement."], "values": {"unscreened_plasma_energy_of_free_electrons_eV": 3.28, "least_unscreened_plasma_energy_over_polarisations_eV": 2.58, "polarisation_of_plasmon_and_onset": "in the direction in which the crystal conducts best", "lowest_plasmon_eV": 9.71, "interband_onset_eV": null, "reflectance_percent": {"450 nm": 56, "550 nm": 58, "633 nm": 61, "650 nm": 61}, "permittivity_at_633_nm": {"ε1": -7.1, "ε2": 17}, "dip_in_reflectance": {"wavelength_nm": 480, "reflectance_percent": 55}, "interband_ε2": {"0.5 eV": 72, "0.75 eV": 53, "1 eV": 41, "1.25 eV": 31, "1.5 eV": 24, "2 eV": 17, "3 eV": 11, "5 eV": 3.2}, "plasmonic_quality_−ε1/ε2_at_633_nm": 0.41, "colour_CIELAB": {"L*": 81, "a*": 2, "b*": 2, "C*": 3}, "sunlight_absorbed_by_an_opaque_piece_percent": 37, "daylight_through_a_10_nm_film_percent": 28, "width_of_hyperbolic_range_eV": 0.0, "absorption_of_a_small_sphere_in_water_um2_per_um3": {"400 to 700 nm": 19, "700 to 1350 nm": 5.0}, "mean_interband_ε2_from_800_to_2500_nm": 42}, "structure": {"cell": {"a": 5.846, "b": 6.516, "c": 6.6, "alpha": 102.62, "beta": 108.81, "gamma": 113.27}, "sites": [["Ba", "1a", 0, 0, 0], ["Ba", "1a", 0.2017, 0.5298, 0.7452], ["Mg", "1a", 0.4506, 0.1243, 0.6425], ["Zn", "1a", 0.3246, 0.6867, 0.31], ["Zn", "1a", 0.5798, 0.462, 0.4359], ["Zn", "1a", 0.6257, 0.0838, 0.2781], ["Zn", "1a", 0.787, 0.4376, 0.13], ["Zn", "1a", 0.8587, 0.852, 0.4169]], "relaxed_in": "r²SCAN", "starting_structure": "a calculated one from the Alexandria database"}, "ground_state": {"method": "r²SCAN", "program": "dft", "energy_above_hull_meV_per_atom": 54, "magnetic_order": "none"}, "notes_on_the_results": {"notes": ["The free electrons' plasma energy is 3.28 eV (3.7 at 56° from b, 3.4 at 33° from a and 2.6 nearly perpendicular to the ab plane). The plasmon is given for light polarised in the direction in which the crystal conducts best. With the transitions between bands, the lowest plasmon lies at 9.71 eV, where that polarisation's ε₁ rises through zero and ε₂, with the free electrons' part, is 0.58.", "For light polarised in the direction in which the crystal conducts best, the ε₂ of the transitions between bands is already over 1 at 0.3 eV, the lowest energy that is looked at, so no onset is given. A clear window, in which it stays under 1 just above the plasmon, is looked for only where the plasmon lies under 5 eV.", "At 633 nm, depending on the polarisation, the reflectance runs from 57 to 65%, a contrast of 7 points by the unrounded values.", "The absorption of a small sphere of it in water has no strong, clear peak between 0.5 and 5 eV, but rises to 170 μm² per μm³ by 5 eV. The sphere's plasmon needs ε₁ near −3.5 and a small ε₂.", "From 0.93 eV to 1.34 eV, ε₁ is negative for one polarisation and positive for another, and that is the widest of several such stretches. But to count as hyperbolic it has to be larger in size than ε₂ in both, and no such range is 0.05 eV wide. Within that stretch it comes nearest at 1.12 eV, where ε is −22 + 41i at 53° from a and 2.2 + 29i nearly perpendicular to the ab plane."]}, "run_times": {"this_property": ["r²SCAN single point with independent-particle optics (8 atoms, 336 k-points, 112 bands, k·p interpolation between the k-points): 80 s on 16 vCPUs (AMD EPYC)."]}}